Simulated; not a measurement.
{"formula": "SrPdSi3", "space_group": "I4mm", "property": "surface energy and work function", "of": {"face": "(1 0 1)", "terminations": ["half a plane of Sr, with Si at 0.96 Å beneath it as cut", "half a plane of Sr, with Si at 1.01 Å beneath it as cut"]}, "method": {"name": "r²SCAN on a slab", "program": "dft", "known_error": "In our r²SCAN tests, work functions were 0.2 eV too low on average and up to 0.7 (37 faces of 16 crystals), and five elements' mean surface energies within 21% of measurement; compounds' are untested."}, "notes": ["The surface stress is rough: in our test on one face of a metal, it went from 0.8 to 1.9 N/m with the mesh and the thickness.", "The cut leaves half of one plane on each side, and a face that ends in a whole plane can have very different values.", "The cut breaks 25.5 Sr–Si (3.23 to 3.35 Å), 8.5 Sr–Pd (3.36 Å), 4.3 Pd–Si (2.44 Å) and 4.3 Si–Si (2.55 Å) bonds per nm², for the two new faces together.", "The slab's two sides differ, so its energy and stress are their means, and any pair of numbers is in the order of the terminations.", "The slab is bare and stoichiometric. A learned potential (PET-OMat) chose its cut and starting positions, from which r²SCAN relaxed it, with its middle held. A reconstruction may have been missed, and no other thickness was tried."], "values": {"mean_surface_energy_J_per_m2": 1.01, "work_function_eV": [2.61, 2.65], "mean_tensile_surface_stress_averaged_over_directions_N_per_m": 1.3, "outer_atoms_move_out_from_slab_middle_A": [{"Sr": -0.18}, {"Sr": -0.17}]}, "structure": {"cell": {"a": 4.303, "c": 10.038}, "sites": [["Sr", "2a", 0, 0, 0], ["Pd", "2a", 0, 0, 0.3585], ["Si", "2a", 0, 0, 0.607], ["Si", "4b", 0, 0.5, 0.244]], "relaxed_in": "r²SCAN", "starting_structure": "a calculated one from the Materials Cloud three-dimensional crystals database, as copied in the data set Massive Atomic Diversity", "slab": {"atoms": 40, "thickness_A": 15.8, "surface_cell": {"a": 5.87, "b": 8.45, "gamma": 108.7}}}, "ground_state": {"method": "r²SCAN", "program": "dft", "energy_above_hull_meV_per_atom": 8, "magnetic_order": "none"}, "notes_on_the_results": {"notes": ["Another cut of this face gives 1.1 J/m², as the mean of its two sides."]}, "run_times": {"this_property": ["The learned potential PET-OMat, first guess at the structure, which DFT may not use (5 atoms): 10 s on 4 vCPUs (AMD EPYC).", "The learned potential PET-OMat, screening and relaxations of candidate slabs, 3 runs (at most 112 atoms): from 24 s (1 face) to 2.0 min (12 faces) on 16 vCPUs, summing to 3.6 min.", "r²SCAN relaxation in a fixed cell, 5 runs (cell with vacuum): from 12 s (15 atoms, 81 k-points, 4 steps) to 2.5 min (40 atoms, 35 k-points, 5 steps) on 16 vCPUs (AMD EPYC), summing to 4.6 min.", "r²SCAN single point, 7 runs: from 25 s (10 atoms, 1,053 k-points) to 2.2 min (40 atoms, 70 k-points, cell with vacuum) on 16 vCPUs (AMD EPYC), summing to 6.8 min.", "r²SCAN single point, 3 runs: from 26 s (5 atoms, 13×13×13 k-mesh) to 90 s (5 atoms, 2,873 k-points) on 4 vCPUs (AMD EPYC), summing to 2.5 min.", "Together these used 4.2 vCPU-hours.", "These runs were for 5 cuts of its faces together."]}}